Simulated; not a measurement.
{"formula": "RbHg2F", "space_group": "Cmcm", "property": "relaxed structure and formation energy", "method": {"name": "r²SCAN+rVV10", "program": "our DFT code"}, "notes": ["The values with spin–orbit coupling rest on a further run, with no atom moved. All the others leave it out. In our tests on six compounds, our DFT code and VASP differed by 0.01 eV per atom on average in the coupling's effect on the formation energy.", "The hull is built from a list of measured and predicted phases of these elements, in the same method. Most of those were relaxed by a learned potential and then loosely by DFT, which in a few left the potential's cell as it was.", "A label such as Hg1 counts that element's sites, in the structure's order.", "The formation energy is relative to bcc Rb, solid Hg and F₂ molecules.", "Our list of phases has no other structure of this formula, so none was compared."], "caution": "Some of these results are doubtful; see the notes after them.", "values": {"formation_energy_eV_per_atom": -1.326, "energy_above_hull_meV_per_atom": 132, "cohesive_energy_eV_per_atom": 2.13, "band_gap_eV": 0.45, "gap_is_direct": false, "least_direct_gap_eV": 1.2, "density_g_per_cm3": 7.59, "volume_Å3_per_atom": 27.67, "magnetic_order": "none", "formation_energy_with_spin_orbit_eV_per_atom": -1.299, "band_gap_with_spin_orbit_eV": 0.37, "least_direct_gap_with_spin_orbit_eV": 1.12, "dimensions_of_bonding": 3, "is_polar": false, "nearest_neighbours_Å": {"Rb–F": 2.71, "Hg–Hg": 3.16}, "neighbours": {"Rb": "5 F (4 at 2.71 and 1 at 2.77 Å) and 2 Hg at 3.69 Å [RbF₅ square pyramid]", "Hg1": "4 Hg at 3.21 Å and 2 Rb at 3.69 Å", "Hg2": "6 Hg (2 at 3.16 and 4 at 3.21 Å) [distorted trigonal prism]", "F": "5 Rb (4 at 2.71 and 1 at 2.77 Å) [FRb₅ square pyramid]"}, "shortest_distances_of_other_pairs_Å": {"Rb–Rb": 3.83}, "lowest_mixture_of_other_formulas": [{"formula": "RbF", "space_group": "Fm-3m", "share_of_atoms": 0.5, "formation_energy_eV_per_atom": -2.916, "structure_is_from": "the Materials Project"}, {"formula": "Hg", "share_of_atoms": 0.5}], "energy_above_that_mixture_meV_per_atom": 132}, "structure": {"cell": {"a": 3.84, "b": 30.087, "c": 3.832}, "sites": [["Rb", "4c", 0, 0.2034, 0.25], ["Hg", "4c", 0, 0.5985, 0.25], ["Hg", "4c", 0, 0.9583, 0.25], ["F", "4c", 0, 0.2955, 0.25]], "relaxed_in": "r²SCAN+rVV10", "before_relaxation": {"source": "a calculated one from the Alexandria database", "space_group": "Cmcm", "cell": {"a": 3.943, "b": 34.798, "c": 3.947}, "sites": [["Rb", "4c", 0, 0.2081, 0.25], ["Hg", "4c", 0, 0.5993, 0.25], ["Hg", "4c", 0, 0.9597, 0.25], ["F", "4c", 0, 0.2895, 0.25]]}}, "notes_on_the_results": {"notes": ["DFT reaches this structure both by itself and after a learned potential has taken the relaxation's first steps. No distortion of lower symmetry was looked for, except any that an order of spins or orbitals brings, so the crystal may be unstable against one.", "With a gap as narrow as this crystal's, r²SCAN+rVV10 can put the wrong valley lowest, as it does in Ge.", "The crystal's strongest bonds, judged by their lengths, formed layers before its relaxation, and now form a three-dimensional network. A bond that joins them, Rb–Hg, has shortened from 4.27 to 3.69 Å.", "No moments survive from a start with parallel spins.", "The band gap is indirect, from a point near k = (0.18, 0, 0) to a point near k = (0.38, 0.03, 0). The least direct gap lies at a point near k = (0.31, 0, 0). Here k is in the reciprocal axes of the conventional cell.", "In r²SCAN+rVV10, a gap as narrow as this crystal's is often half the real one, or less."], "on_the_method": {"known_error": "On compounds with a large volume per atom in our tests, it missed measured formation enthalpies by 0.06 eV per atom and volumes by 1.7% on average. Its competing phases and elements may have used any of our builds. Put on one zero, their energies agreed within 0.13 meV per atom in nine of ten, but about one magnetic run in fifty ended in another state."}}, "run_times": {"relaxation_and_ground_state": ["The learned potential PET-MAD, first guess at the structure, which DFT may not use (8 atoms): 8 s on 4 vCPUs (AMD EPYC).", "Our DFT code, r²SCAN+rVV10 single point, 5 runs (8 atoms): from 7 s (56 k-points) to 28 s (240 k-points) on 4 vCPUs, summing to 87 s.", "Our DFT code, r²SCAN+rVV10 relaxation, 2 runs (8 atoms): 16 s (192 k-points, 5 steps) and 18 s (200 k-points, 8 steps) on 16 vCPUs (Intel Xeon).", "Our DFT code, r²SCAN+rVV10 relaxation, 2 runs (8 atoms): 16 s (25 k-points, 6 steps) and 18 s (60 k-points, 5 steps) on 4 vCPUs (Intel Xeon).", "Our DFT code, r²SCAN+rVV10 single point with band energies, 2 runs (8 atoms, 112 k-points): 7 s (bands at 69 k-points) and 9 s (bands at 131 k-points) on 16 vCPUs.", "Our DFT code, r²SCAN+rVV10 single point with band energies, 2 runs (8 atoms, 112 k-points): 14 s (bands at 10 k-points) and 24 s (bands at 41 k-points) on 4 vCPUs (Intel Xeon).", "Our DFT code, r²SCAN+rVV10+SOC single point with band energies (8 atoms, 56 k-points, bands at 14 k-points): 14 s on 16 vCPUs (Intel Xeon).", "Together these used 28 vCPU-minutes."]}}